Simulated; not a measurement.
{"formula": "BaSeCl", "space_group": "Immm", "property": "spin–orbit splittings at the band edges", "method": {"name": "r²SCAN with spin–orbit coupling", "program": "dft", "known_error": "In our tests on 11 semiconductors with no atom heavier than tellurium, r²SCAN's split-off energies were typically 5% under the measured ones (in Carrier and Wei, arXiv:cond-mat/0403409), while its gaps are usually too narrow, and its spin splittings have had only one test against measurement (Sakano et al., arXiv:1205.3005)."}, "notes": ["The bands, and so the gap, were made self-consistent with spin–orbit coupling, with no atom moved.", "The crystal has an inversion, which with time reversal keeps every level twofold, so no band's spins are split.", "Coordinates of k are in the reciprocal axes of the conventional cell.", "The remaining notes are on the crystal's structure and ground state.", "The gap in r²SCAN+rVV10 is typically 20 to 30% too narrow, by our tests."], "values": {"r²SCAN_gap_without_the_coupling_eV": 1.52, "r²SCAN_gap_with_the_coupling_eV": 1.43, "valence_top_at": "zone-boundary point k = (0, 0, 1)", "conduction_bottom_at": "near k = (0, 0.5, 0)", "valence_spin_splitting_meV": 0, "valence_spin_splitting_coefficient_α_eV_Å": 0, "conduction_spin_splitting_meV": 0, "conduction_spin_splitting_coefficient_α_eV_Å": 0}, "structure": {"cell": {"a": 4.596, "b": 5.783, "c": 15.043}, "sites": [["Ba", "4i", 0, 0, 0.3599], ["Se", "4g", 0, 0.2919, 0], ["Cl", "4j", 0.5, 0, 0.2197]], "relaxed_in": "r²SCAN+rVV10", "starting_structure": "a calculated one from the Alexandria database"}, "ground_state": {"method": "r²SCAN+rVV10", "program": "dft", "energy_above_hull_meV_per_atom": 26, "magnetic_order": "none"}, "notes_on_the_results": {"notes": ["Without the coupling, neither edge is a threefold level that lies clear of the other bands, so no split-off energy is given."]}, "run_times": {"this_property": ["r²SCAN single point, 2 runs (6 atoms): 5 s (48 k-points) and 9 s (200 k-points) on 4 vCPUs (AMD EPYC).", "r²SCAN single point with band energies, 2 runs (6 atoms, 48 k-points): 7 s (bands at 31 k-points) and 10 s (bands at 79 k-points) on 4 vCPUs (AMD EPYC).", "r²SCAN+SOC single point with band energies (6 atoms, 48 k-points, with a search for the band edges over many further k-points): 15 s on 16 vCPUs (AMD EPYC).", "Together these used 6.1 vCPU-minutes."]}}